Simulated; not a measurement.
{"formula": "TiCoBi", "space_group": "F-43m", "property": "electronic permittivity and Born charges", "method": {"name": "HSE06 perturbation theory, with the ions held, on the structure from r²SCAN", "program": "dft", "known_error": "In our tests of HSE06 on 19 crystals without moments, the electronic permittivity was typically 2% from the measured one, and at worst 35% too low."}, "notes": ["The indices and the reflectance, at normal incidence, hold well below the gap and above the vibrations, and the polarisability is by Clausius and Mossotti's relation.", "The structure's stability wasn't tested in HSE06.", "The values leave out spin–orbit coupling.", "The remaining notes are on the crystal's structure and ground state.", "r²SCAN puts the magnetic metals Cr, Fe and Co too low in energy beside many of their compounds, so one that has been made can seem unstable, most of all where that element is among its competing phases."], "caution": "Some of these results are doubtful; see the notes after them.", "values": {"electronic_permittivity": 18.7, "refractive_index": 4.33, "principal_refractive_indices": [4.326, 4.326, 4.326], "birefringence": 0.0, "reflectance_below_the_gap": 0.39, "electronic_polarisability_Å3_per_formula_unit": 11.0, "electronic_permittivity_tensor": [[18.7, 0, 0], [0, 18.7, 0], [0, 0, 18.7]], "born_charges_e": [{"site": "Ti", "mean": 3.14}, {"site": "Co", "mean": -5.22}, {"site": "Bi", "mean": 2.08}]}, "structure": {"cell": {"a": 5.987}, "sites": [["Ti", "4a", 0, 0, 0], ["Co", "4c", 0.25, 0.25, 0.25], ["Bi", "4b", 0.5, 0.5, 0.5]], "relaxed_in": "r²SCAN", "starting_structure": "a calculated one, made by putting other elements into a structure from the Materials Project or the Crystallography Open Database and relaxing it with the learned potential PET-OMat"}, "ground_state": {"method": "r²SCAN", "program": "dft", "energy_above_hull_meV_per_atom": 1, "magnetic_order": "none"}, "notes_on_the_results": {"notes": ["Where the gap without exact exchange is narrow or closed, as it is here, HSE06's electronic permittivity can be far off. In our test on PbS, as HSE06 relaxed it, it was 24% too low.", "The remaining notes are on the crystal's structure and ground state.", "Spin–orbit coupling narrows the gap in r²SCAN little, if at all. In our tests on such compounds of Pb, Bi or Po, that gap was typically 20 to 30% narrower than HSE06's, which may itself be too wide."]}, "run_times": {"this_property": ["HSE06 single point (3 atoms, 5×5×5 k-mesh): 6 s on 16 vCPUs (Intel Xeon).", "HSE06 DFPT permittivity and Born charges with their ground state (3 atoms, 5×5×5 k-mesh, further k-points of its own for the field's response): 24 s on 16 vCPUs (Intel Xeon).", "Together these used 8.0 vCPU-minutes."]}}